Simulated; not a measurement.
{"film": "amorphous In–Ga–Zn oxide (In:Ga:Zn = 1:1:2)", "defect": "an oxygen vacancy", "series": "Oxygen vacancies in amorphous In–Ga–Zn oxide (In:Ga:Zn = 1:1:2), from site to site", "method": "Plane-wave PAW DFT in our DFT code, at the one k-point (¼, ¼, ¼) and at the film's own fixed lattice. r²SCAN found the structures, with the middle of a smooth cutoff at 330 eV in the searches and then at 540 eV. HSE06, DD-PBE0 and HISS are single points at those structures, at 510 eV. DD-PBE0 has 1/ε∞ = 0.28 of exact exchange, by the film's calculated ε∞, and HISS is a double range-separated hybrid. An even number of electrons was relaxed without spin, and then tested for a lower magnetic state in r²SCAN, but in the hybrids only at saddles with a narrow gap. \"HSE06, relaxed\" is no single point, but has each structure converged again in HSE06. At each charge DFT relaxed starting structures about the site, and for a full shell that stayed there a learned potential proposed more. The lowest form at the site was taken, which needn't be the lowest in the cell. Where hops were searched, it then settled, step by step, into any lower minimum that it reaches with its electrons kept, either over less than 0.2 eV or, if that minimum is no hop away, by a way no higher than its lowest hop. Values are for the settled form unless they say otherwise. A vacancy lies at that O site of the perfect film which is left over when all O are matched to those by the least movement, so it can move while trapped electrons stay on some of the same metals. An ionised one often settles at another site, and its main level then includes that move. Annealing, which wasn't done, would let an ionised one find lower sites and the glass close up further about it, and so raise its levels. A formation energy has the Fermi level at the conduction edge, counts O from ½O₂ and H from ½H₂ at rest, and has Kumagai and Oba's correction for a charge's images. A level (q/q′) is the Fermi level at which those charges tie. Levels are counted from the same method's conduction edge in the perfect cell, with its atoms at rest, so a negative one is in the gap and a positive one in the band. That edge is at Γ, from a 2×2×2 mesh. Electrons that spread over more than a quarter of the atoms are the band's, and give no value. Atoms' shares and charges, lengths and harmonic wavenumbers are r²SCAN's. A free energy adds the ideal gas and three modes for each atom that comes or goes, and no other change in the film's vibrations or edges. To see whether the glass itself had relaxed, each full shell's form was undone, with any missing O put back in the best of up to 25 holes. A form one hop away wasn't, and may include such a gain. It's the end of one of the lowest few hops, and others may end lower. In, Ga and Zn count as bonded to O within 2.65, 2.35 and 2.5 Å, and to H within 2.45, 2.2 and 2.25. A bond to O is broken or made if it passes that by 0.15 Å on both sides. Coordinates are in Å from the O, the vacant site, the H or the middle of two H.", "film's_making": "The film is modelled by 8 cubic, periodic and stoichiometric cells of 162 atoms, with no surface and no hydrogen of their own. A learned potential cooled each from a melt, at 30 K/ps from 1,900 to 700 K, at no pressure. Most compositions were cooled more slowly, but those like this one then tend to crystallise. r²SCAN relaxed the cells to zero pressure, though a cube keeps a shear stress of about 1 GPa, and aged them: it put a vacancy (neutral, and +2) or a proton at each O, or a hydride beside each metal atom, relaxed, undid that and relaxed again, and kept any form that was over 0.04 eV lower with no O–O or metal–metal bond. A wider search can still find lower ones. A sputtered or ALD film isn't made so, and its structure may differ.", "known_errors": "At 34 sites r²SCAN's search was repeated with twice the effort and another seed. Of their 60 forms, 49 kept their energy within 0.05 eV. Seven came out lower, by up to 0.4 eV (about 30% of r²SCAN's gap), and four higher, by up to 0.75. Forms in five compositions were relaxed again in cells eight times as large, in r²SCAN at the lower cutoff and with no new search. Some bare vacancies then gave their electrons to the band, and fell by 0.4 to 1.5 eV (30% of r²SCAN's gap or more), so the small cell can hold forms that a film wouldn't. They were all three neutral ones whose filled level lay within 0.3 eV of the conduction edge, three of 13 from there to 0.7, and seven of nine at +1 within 0.6, but none of 13 deeper forms. With electrons kept at the defect, 39 levels moved by 0.05 eV (root mean square; 4% of that gap), and 81 formation energies by 0.06, but 20 others, in which more than five atoms move over 0.5 Å, by 0.18 (15%). At the same structures, 16 r²SCAN levels differed in VASP by 0.04 eV, and 40 formation energies by 0.07 (root mean squares; 3 and 5% of the gap). From each method's conduction edge, 29 levels lay on average 0.57 eV higher in r²SCAN than in the RPA with G₀W₀'s edge, and 0.40 higher in HSE06 (19 and 14% of G₀W₀'s gap). DD-PBE0's and HISS's differed from the RPA's by 2 and 5% of it (root mean squares), though their gaps are 17% wider. Where the ionised vacancy barely stays at its site, how far it settles depends on the search. ", "lab_check": "We found no measured thermodynamic level or formation energy of this defect in an amorphous film, so those and their trends with composition are unchecked. In crystalline ZnO, each method makes the vacancy deep, with no stable +1 charge, as is observed. Its filled level's depth there was 32% (1.0 eV) less than its absorption peak's energy in HSE06, which misses our bar of 0.8 eV, and 9 to 11% less in DD-PBE0 and HISS. With no bar set, 53 neutral vacancies' filled levels in amorphous InGaZnO₄ were compared with the mean optical depths of states in two sorts of transistor, which were put down to vacancies only by comparison with DFT. On average HSE06's were 17 and 31% too shallow, DD-PBE0's 36 and 13% too deep, and HISS's within 15%. HSE06's gap of amorphous InGaZnO₄ is 21% under measured ones, and DD-PBE0's and HISS's are 8 to 9% over.", "cell": {"atoms": "In18 Ga18 Zn36 O90", "side_Å": 12.61, "film's_density_g/cm³": 5.67}, "site": "cell 3, site 109 (In2Zn2), an O that was chosen at random, apart from its cell's others", "that_O_in_the_perfect_film": {"its_metals_(and_how_many_O_each_has)": "Zn at 1.98 Å (4 O), In at 2.11 Å (5 O), Zn at 2.13 Å (4 O), In at 2.21 Å (6 O)", "Bader_charge_e": -1.29, "electron's_potential_energy_over_the_mean_at_O_eV": -0.21, "atoms_within_3.5_Å_xyz": "O 0.00 0.00 0.00; Zn 1.14 -1.61 0.16; In -0.31 1.07 1.79; Zn 1.78 1.07 -0.48; In -1.65 -0.29 -1.44; O 1.31 2.31 1.04; O -1.62 1.86 -1.55; O 1.88 -1.51 -1.69; O 2.69 -1.17 1.21; O 1.47 1.63 -2.34; O -3.18 -0.29 0.28; O -1.67 -2.42 -1.56; O -1.65 -0.09 2.93; O 0.39 -3.32 0.47; O -1.93 2.49 1.37; Ga -0.06 2.60 -2.28"}, "cell's_gap_eV": {"r²SCAN": 1.29, "HSE06": 2.4, "DD-PBE0": 3.38, "HISS": 3.33, "HSE06, relaxed": 2.46}, "calculated_static_permittivity_in_the_correction": 11.5, "charges": [{"charge": "+2", "starting_structures": "29, of which 4 went to another place or bonding", "film's_change": {"furthest_move": "O by 1.72 Å", "move_over_0.5_Å": "4 O, 3 Zn and 1 Ga", "bonds_broken": "1 In–O, 1 Ga–O and 3 Zn–O", "bonds_made": "3 In–O, 1 Ga–O and 3 Zn–O"}, "atoms_within_3.5_Å_xyz": "O 1.16 -0.41 1.32; Zn 1.74 0.49 -0.37; O 0.76 -1.10 -1.47; In -0.18 1.13 1.95; In -1.53 -0.51 -1.70; O -1.43 1.61 -1.47; Zn 0.51 -2.18 1.60; O 1.34 2.30 1.04; O 1.55 1.47 -2.12; O -3.00 -0.35 0.23; O -1.60 -0.10 2.91; Ga 0.07 2.50 -2.19; Ga 1.22 -2.87 -1.23; O -1.81 2.49 1.39; O 0.16 -3.38 0.27", "formation_energy_eV": {"r²SCAN": 3.63, "HSE06": 3.9, "DD-PBE0": 4.78, "HISS": 4.97, "HSE06, relaxed": 4.0}, "of_which_the_images'_correction_in_r²SCAN_eV": 0.52, "a_lower_form_one_hop_away": {"hop": "the vacancy moves", "barrier_in_r²SCAN_eV": 0.36, "formation_energy_eV": {"r²SCAN": 3.25, "HSE06": 3.51, "DD-PBE0": 4.4, "HISS": 4.64, "HSE06, relaxed": 3.6}, "notes": ["This site's list of hops leaves it out, as its search keeps only one for each place and each highest saddle.", "As an exception, this one was undone too, in r²SCAN at the lower cutoff, which showed no gain of the film's own of over 0.05 eV."]}}, {"charge": "+1", "starting_structures": "2, of which 1 gave electrons to the conduction band", "trapped_electrons": {"of_the_highest_filled_level": "In with 4 O has 26% (and gains 0.44 e), Zn with 3 O has 13% (and gains 0.17 e)", "closest_of_those_metals": "In–Zn at 3.23 Å, against 3.46 in the perfect film"}, "film's_change": {"furthest_move": "Zn by 0.91 Å", "move_over_0.5_Å": "1 Zn", "bonds_broken": "1 Zn–O", "bonds_made": "1 Zn–O"}, "trapped_electrons'_Kohn–Sham_level_eV": {"r²SCAN": -0.99, "HSE06": -1.62, "DD-PBE0": -2.51, "HISS": -2.21, "HSE06, relaxed": -1.51}, "formation_energy_eV": {"r²SCAN": 4.27, "HSE06": 4.33, "DD-PBE0": 4.81, "HISS": 5.1, "HSE06, relaxed": 4.37}, "of_which_the_images'_correction_in_r²SCAN_eV": 0.13}, {"charge": "0", "starting_structures": "35", "trapped_electrons": {"of_the_highest_filled_level": "In with 4 O has 19% (and gains 0.69 e), Zn with 3 O has 14% (and gains 0.33 e)", "closest_of_those_metals": "In–Zn at 2.77 Å, against 3.46 in the perfect film"}, "film's_change": {"furthest_move": "Zn by 0.89 Å", "move_over_0.5_Å": "2 Zn", "bonds_broken": "1 Zn–O", "bonds_made": "1 Zn–O"}, "atoms_within_3.5_Å_xyz": "Zn 1.01 -1.30 0.17; In -0.22 0.78 1.51; In -1.72 -0.33 -1.56; O 1.71 -1.45 -1.67; O -1.55 1.80 -1.52; O 1.32 2.37 1.00; Zn 2.29 1.80 -0.57; O -3.15 -0.32 0.25; O 2.58 -1.37 1.30; O 0.40 -3.16 0.38; O 1.57 1.74 -2.35; O -1.84 2.45 1.36; O -1.64 -0.09 2.95; O -1.70 -2.46 -1.64; Ga -0.03 2.59 -2.30", "trapped_electrons'_Kohn–Sham_level_eV": {"r²SCAN": -0.88, "HSE06": -1.53, "DD-PBE0": -2.41, "HISS": -2.07}, "formation_energy_eV": {"r²SCAN": 3.67, "HSE06": 3.49, "DD-PBE0": 3.58, "HISS": 4.02}, "a_lower_form_one_hop_away": {"hop": "the vacancy moves", "barrier_in_r²SCAN_eV": 1.27, "formation_energy_eV": {"r²SCAN": 3.5, "HSE06": 3.18, "DD-PBE0": 3.21, "HISS": 3.43, "HSE06, relaxed": 3.19}}}], "level_(+2/0)_from_the_conduction_edge_eV": {"r²SCAN": 0.02, "HSE06": -0.2, "DD-PBE0": -0.6, "HISS": -0.48}, "that_level_with_the_lower_forms_one_hop_away_eV": {"r²SCAN": 0.12, "HSE06": -0.17, "DD-PBE0": -0.59, "HISS": -0.6, "HSE06, relaxed": -0.21}, "stable_charge_at_the_conduction_edge,_before_any_hop": {"r²SCAN": "+2", "HSE06": "0", "DD-PBE0": "0", "HISS": "0"}, "those_methods_agree_on_it": false, "levels_with_every_charge_at_the_chosen_site_eV": {"(+2/+1)": {"r²SCAN": 0.65, "HSE06": 0.44, "DD-PBE0": 0.03, "HISS": 0.13, "HSE06, relaxed": 0.37}, "(+1/0)": {"r²SCAN": -0.61, "HSE06": -0.84, "DD-PBE0": -1.23, "HISS": -1.09}}, "correlation_energy_U_there,_the_second_electron's_level_less_the_first's_eV": {"r²SCAN": -1.25, "HSE06": -1.27, "DD-PBE0": -1.26, "HISS": -1.22}, "notes": ["At charge 0, relaxing in HSE06 led to another structure, with a move of 0.5 Å, so that has no value."], "note_on_the_runs": "A run of rough relaxations has up to four, with the time of all and the steps of the longest.", "run_times": ["rough r²SCAN relaxations of a search, in our DFT code, 29 runs (161 to 162 atoms): 47 to 570 s each on 8 vCPUs (AMD EPYC, Intel Xeon).", "relaxations with a learned potential, and not DFT, 2 runs (161 atoms): 3 to 4 s each on one shared H100.", "r²SCAN relaxation and single point, in our DFT code, 5 runs (161 to 162 atoms): 172 to 634 s each on 8 vCPUs (AMD EPYC).", "single points in HSE06, DD-PBE0, HISS, with the search for lower states, in our DFT code, 2 runs (161 atoms): 42 to 58 s each on one H100.", "HSE06 relaxation and single point, in our DFT code, 2 runs (161 atoms): 22 to 30 s each on one H100.", "rough r²SCAN relaxations of a search, in our DFT code, 15 runs (162 atoms): 163 to 4,509 s each on 4 vCPUs (AMD EPYC, Intel Xeon).", "single points in HSE06, DD-PBE0, HISS, with the search for lower states, in our DFT code, 3 runs (161 to 162 atoms): 40 to 120 s each on one H200.", "HSE06 relaxation and single point, in our DFT code, 3 runs (161 to 162 atoms): 26 to 78 s each on one H200.", "the molecule O₂ in each method, in our DFT code (2 atoms): 54 s on one H200.", "r²SCAN force constants by finite differences, in our DFT code (162 atoms): 199 s on 8 vCPUs (AMD EPYC).", "r²SCAN saddle search and single point, in our DFT code (161 atoms): 222 s on 8 vCPUs (AMD EPYC).", "single points in r²SCAN, HSE06, DD-PBE0, HISS, with the search for lower states, in our DFT code (162 atoms): 102 s on one H200.", "single points in HSE06, with the search for lower states, in our DFT code (162 atoms): 33 s on one H200."]}